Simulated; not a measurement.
{"formula": "C15H14O2", "space_group": "P-1", "property": "spin–orbit splittings at the band edges", "method": {"name": "r²SCAN with spin–orbit coupling", "program": "dft", "known_error": "In our tests on 11 semiconductors with no atom heavier than tellurium, r²SCAN's split-off energies were typically 5% under the measured ones (in Carrier and Wei, arXiv:cond-mat/0403409), while its gaps are usually too narrow, and its spin splittings have had only one test against measurement (Sakano et al., arXiv:1205.3005)."}, "notes": ["The bands, and so the gap, were made self-consistent with spin–orbit coupling, with no atom moved.", "The crystal has an inversion, which with time reversal keeps every level twofold, so no band's spins are split.", "Coordinates of k are in the reciprocal axes of the conventional cell.", "The remaining notes are on the crystal's structure and ground state.", "In a crystal of molecules, the gap in r²SCAN+rVV10 was typically 35 to 45% narrower than by G₀W₀ in our tests."], "structure": {"cell": {"a": 5.948, "b": 7.783, "c": 12.756, "alpha": 89.63, "beta": 76.48, "gamma": 77.54}, "sites": [["C", "2i", 0.0216, 0.3755, 0.3398], ["C", "2i", 0.0443, 0.1137, 0.1122], ["C", "2i", 0.0388, 0.2119, 0.3848], ["C", "2i", 0.0513, 0.1349, 0.7885], ["C", "2i", 0.1162, 0.9463, 0.1488], ["C", "2i", 0.156, 0.6616, 0.3142], ["C", "2i", 0.1725, 0.4829, 0.3553], ["C", "2i", 0.1973, 0.802, 0.8612], ["C", "2i", 0.2034, 0.1561, 0.4465], ["C", "2i", 0.2218, 0.2051, 0.0455], ["C", "2i", 0.2779, 0.6225, 0.9009], ["C", "2i", 0.2893, 0.0542, 0.7607], ["C", "2i", 0.3396, 0.4252, 0.4157], ["C", "2i", 0.3541, 0.2627, 0.4621], ["C", "2i", 0.3599, 0.8874, 0.7977], ["H", "2i", 0.0753, 0.8725, 0.6291], ["H", "2i", 0.1094, 0.5794, 0.7063], ["H", "2i", 0.1911, 0.2259, 0.9646], ["H", "2i", 0.1866, 0.5268, 0.8768], ["H", "2i", 0.2078, 0.3351, 0.0818], ["H", "2i", 0.215, 0.028, 0.4811], ["H", "2i", 0.2401, 0.6252, 0.9893], ["H", "2i", 0.3021, 0.8808, 0.1298], ["H", "2i", 0.4023, 0.1299, 0.0377], ["H", "2i", 0.4173, 0.1207, 0.7125], ["H", "2i", 0.4561, 0.5102, 0.4251], ["H", "2i", 0.468, 0.5731, 0.8696], ["H", "2i", 0.4829, 0.2194, 0.5099], ["H", "2i", 0.4537, 0.1769, 0.2238], ["O", "2i", 0.0107, 0.6932, 0.2449], ["O", "2i", 0.2552, 0.7696, 0.3394]], "relaxed_in": "r²SCAN+rVV10", "starting_structure": "a measured one from the Crystallography Open Database"}, "values": {"r²SCAN_gap_without_the_coupling_eV": 3.13, "r²SCAN_gap_with_the_coupling_eV": 3.13, "valence_top_at": "near k = (0.25, 0.5, 0.08)", "conduction_bottom_at": "zone-boundary point k = (0.5, 0, 0.5)", "valence_spin_splitting_meV": 0, "valence_spin_splitting_coefficient_α_eV_Å": 0, "conduction_spin_splitting_meV": 0, "conduction_spin_splitting_coefficient_α_eV_Å": 0}, "ground_state": {"method": "r²SCAN+rVV10", "program": "dft", "energy_above_hull_meV_per_atom": 158, "magnetic_order": "none"}, "notes_on_the_results": {"notes": ["Without the coupling, neither edge is a threefold level that lies clear of the other bands, so no split-off energy is given.", "The remaining notes are on the crystal's structure and ground state.", "Its volume ends 5% smaller than in the measured structure from which it began. The calculation leaves out thermal and zero-point expansion."]}, "run_times": {"this_property": ["r²SCAN single point, 2 runs (62 atoms): 8 s (18 k-points) and 21 s (96 k-points) on 16 vCPUs (Intel Xeon).", "r²SCAN single point with band energies, 3 runs (62 atoms, 18 k-points): from 17 s (bands at 45 k-points) to 43 s (bands at 85 k-points) on 16 vCPUs (Intel Xeon), summing to 1.7 min.", "r²SCAN+SOC single point with band energies (62 atoms, 18 k-points, with a search for the band edges over many further k-points): 36 s on 16 vCPUs (Intel Xeon).", "Together these used 45 vCPU-minutes."]}}